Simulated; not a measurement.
{"formula": "Pd8In2As", "space_group": "Immm", "property": "relaxed structure and formation energy", "method": {"name": "r²SCAN", "program": "dft", "known_error": "On alloys and other crystals with few anions or none in our tests, it missed measured formation enthalpies by 0.05 eV per atom and volumes by 1.5% on average. Its competing phases and elements may have used any of our builds. Put on one zero, their energies agreed within 0.13 meV per atom in nine of ten, but about one magnetic run in fifty ended in another state."}, "notes": ["A learned potential took the relaxation's first steps, and DFT finished it. No distortion of lower symmetry was looked for, except any that an order of spins or orbitals brings, so the crystal may be unstable against one.", "The hull is built from a list of measured and predicted phases of these elements, in the same method. Most of those were relaxed by a learned potential and then loosely by DFT, which in a few left the potential's cell as it was.", "In our tests the cohesive energies of 22 transition metals missed by 0.4 eV per atom on average, and a compound carries its elements' errors in proportion.", "The states at the Fermi level are averaged over about 0.1 eV.", "A label such as Pd1 counts that element's sites, in the structure's order."], "caution": "Some of these results are doubtful; see the notes after them.", "values": {"formation_energy_eV_per_atom": -0.449, "energy_above_hull_meV_per_atom": 70, "cohesive_energy_eV_per_atom": 4.13, "band_gap_eV": 0.0, "states_at_fermi_level_per_eV_per_atom": 0.41, "unenhanced_sommerfeld_coefficient_mJ_per_K2_per_mol_of_atoms": 0.97, "density_g_per_cm3": 10.74, "volume_Å3_per_atom": 16.25, "magnetic_order": "none", "dimensions_of_bonding": 3, "is_polar": false, "nearest_neighbours_Å": {"Pd–As": 2.39, "Pd–In": 2.74, "Pd–Pd": 2.78}, "neighbours": {"Pd1": "2 As at 2.68 Å, 8 Pd (1 at 2.85, 3 at 2.90 and 4 at 2.95 Å) and 2 In at 2.90 Å", "Pd2": "8 Pd (4 at 2.79, 2 at 2.80 and 2 at 2.90 Å) and 4 In (2 at 2.87 and 2 at 2.90 Å) [anticuboctahedron]", "Pd3": "1 As at 2.39 Å, 3 In (2 at 2.74 and 1 at 2.86 Å) and 7 Pd at 2.78 to 2.97 Å", "In": "12 Pd at 2.74 to 2.90 Å [anticuboctahedron]", "As": "8 Pd (4 at 2.39 and 4 at 2.68 Å)"}, "lowest_mixture_of_other_formulas": [{"formula": "Pd5InAs", "space_group": "P4/mmm", "share_of_atoms": 0.636, "formation_energy_eV_per_atom": -0.528, "structure_is_from": "the Materials Project"}, {"formula": "Pd3In", "space_group": "I4/mmm", "share_of_atoms": 0.364, "formation_energy_eV_per_atom": -0.503, "structure_is_from": "the Materials Project"}], "energy_above_that_mixture_meV_per_atom": 70}, "structure": {"cell": {"a": 4.551, "b": 5.748, "c": 13.666}, "sites": [["Pd", "4g", 0, 0.2478, 0], ["Pd", "4i", 0, 0, 0.1847], ["Pd", "8l", 0, 0.242, 0.3627], ["In", "4j", 0.5, 0, 0.3165], ["As", "2b", 0, 0.5, 0.5]], "relaxed_in": "r²SCAN", "before_relaxation": {"source": "a calculated one from the Alexandria database", "space_group": "Immm", "cell": {"a": 4.599, "b": 5.798, "c": 13.795}, "sites": [["Pd", "4g", 0, 0.248, 0], ["Pd", "4i", 0, 0, 0.184], ["Pd", "8l", 0, 0.2419, 0.3627], ["In", "4j", 0.5, 0, 0.3162], ["As", "2b", 0, 0.5, 0.5]]}}, "notes_on_the_results": {"notes": ["The formation energy is relative to fcc Pd (ferromagnetic in r²SCAN, unlike the real metal; the moments lower that metal by about 10 meV per Pd atom), tetragonal In and black As (not its usual form).", "Another structure of this formula, one built by analogy with a form of Pt₈In₂As, in space group P4/mmm, lies 64 meV per atom below the crystal. That structure has a formation energy of −0.513 eV per atom and 16.1 Å³ per atom, and is listed with 11 atoms in its primitive cell. On its own mesh of k-points, that structure's gap is zero in r²SCAN.", "No lower state came from starting with parallel spins."]}, "run_times": {"relaxation_and_ground_state": ["The learned potential PET-MAD, first guess at the structure, which DFT may not use (11 atoms): 10 s on 4 vCPUs (AMD EPYC).", "r²SCAN single point, 5 runs (11 atoms): from 16 s (200 k-points, light settings) to 51 s (480 k-points) on 4 vCPUs (Intel Xeon), summing to 2.9 min.", "r²SCAN relaxation, 2 runs (11 atoms, 4 steps): 15 s (480 k-points) and 18 s (240 k-points) on 16 vCPUs (Intel Xeon).", "r²SCAN single point with band energies (11 atoms, 240 k-points, bands at 220 k-points): 25 s on 16 vCPUs (Intel Xeon).", "Together these used 28 vCPU-minutes."]}}